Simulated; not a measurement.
{"formula": "La6PTe3S2", "space_group": "C2/m", "property": "plasma frequency and Fermi velocity", "method": {"name": "r²SCAN+rVV10", "program": "The DFT code and BoltzTraP2 26.3.1", "known_error": "In our tests on 28 metals, its plasma frequencies missed the measured ones by 13% in the median and were mostly too high, most of all in the magnets Fe and FeSn, at 1.7 and 2.6 times the measured."}, "notes": ["BoltzTraP2 interpolated the bands from 464 irreducible k-points. The sums over the Fermi surface are at 300 K, without spin–orbit coupling. The plasma frequency is Drude's, unscreened. All electrons are taken to have one mean free path λ, which isn't calculated. Correlations that make electrons heavier are left out."], "values": {"plasma_frequency_eV": 2.55, "rms_fermi_velocity_1e5_m_per_s": 4.41, "resistivity_times_mean_free_path_1e-16_ohm_m2": 35.4, "lowest_plasma_frequency_eV": 1.71, "highest_plasma_frequency_eV": 2.91, "resistivity_times_mean_free_path_along_best_axis_1e-16_ohm_m2": 28.3, "resistivity_times_mean_free_path_along_worst_axis_1e-16_ohm_m2": 65.5}, "structure": {"cell": {"a": 7.481, "b": 12.963, "c": 7.767, "beta": 108.73}, "sites": [["La", "4i", 0.2602, 0, 0.7878], ["La", "8j", 0.2363, 0.1655, 0.2125], ["P", "2a", 0, 0, 0], ["Te", "2d", 0, 0.5, 0.5], ["Te", "4h", 0, 0.1668, 0.5], ["S", "4g", 0, 0.3333, 0]], "relaxed_in": "r²SCAN+rVV10", "starting_structure": "a calculated one from the Alexandria database"}, "ground_state": {"method": "r²SCAN+rVV10", "program": "dft", "energy_above_hull_meV_per_atom": 0, "magnetic_order": "none"}, "notes_on_the_results": {"notes": ["The plasma frequency is 2.91 eV along b, 2.84 at 2° from a and 1.71 at 2° from the normal to the ab plane, with a root mean square of 2.55. On their own k-mesh, these sums have 0.38 states per eV and atom at the Fermi level.", "The resistivity times λ is 28.3 × 10⁻¹⁶ Ω m² along b, 29.3 at 2° from a and 65.5 at 2° from the normal to the ab plane, with a harmonic mean of 35.4."]}, "run_times": {"this_property": ["r²SCAN+rVV10 single point with band energies, 5 runs (12 atoms, 135 k-points): from 18 s (bands at 75 k-points) to 49 s (bands at 464 k-points) on 16 vCPUs (AMD EPYC), summing to 2.8 min.", "BoltzTraP2, band interpolation and Boltzmann transport, 3 runs (12 atoms, 6 bands): from 3 s (75 irreducible k-points) to 3 s (464 irreducible k-points) on 4 vCPUs (AMD EPYC), summing to 9 s.", "Together these used 45 vCPU-minutes."]}}